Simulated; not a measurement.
{"formula": "Ce2AtBr5", "space_group": "Pm", "property": "electric field gradients and quadrupole couplings", "method": {"name": "r²SCAN+U (U = 1 eV on Ce)", "program": "dft", "known_error": "In our tests on 74 crystals, none a known magnet or with a U, 83 quadrupole couplings lay typically 10% from the measured ones, but small ones can be far off, and in four salts with nearly degenerate d orbitals Fe's Mössbauer splittings were mostly 1.6 to 3 times too large."}, "notes": ["The gradients are for atoms at rest. Vzz is the tensor's principal value of largest size. A coupling is the size of eQVzz/h, for the isotope's tabulated quadrupole moment Q (Stone, IAEA, INDC(NDS)-0833, 2021). A site's number counts its element's sites in the structure's order.", "Spin–orbit coupling is left out, which can move the gradients at and beside Ce and At. In our tests it moved some heavy elements' by next to nothing, and Bi's in Bi₂Se₃ by over half.", "We haven't compared a gradient at At with measurement, so the known error doesn't cover it.", "The gradients are those of the magnetic state, whose order, uneven filling of the orbitals or slight distortion can give a site a gradient or an asymmetry that the structure's symmetry forbids. Where it makes a site's atoms differ, the largest is given. An NQR line leaves out the hyperfine field of that order, which would split it.", "The remaining notes are on the crystal's structure and ground state.", "Nearly all the compounds of At from which the hull is built are copies of like elements' compounds, so a missing competing phase is likelier than usual.", "Spin–orbit coupling, left out unless a result names it, is strong in At. In our r²SCAN tests it raised four astatides' formation energies by 0.2 eV per At atom, lowered KAtF₄'s by as much, and narrowed the astatides' gaps by up to 0.9 eV.", "In our tests on UO₂, CeO₂ and CeF₃, the gap in r²SCAN+U was about 1 to 3 eV too narrow (against the measured gaps in Chen and Kaltsoyannis, J. Phys. Chem. C 126, 11426, 2022; Lukens et al., Chemical Science, 2023; and Itoh et al., Journal of Luminescence, 2009).", "With spin–orbit coupling a gap in r²SCAN+U is usually too narrow, so it needn't be nearer the real one than the gap without.", "r²SCAN+U can choose the wrong magnetic order, or give one to a crystal that really has none."], "caution": "Some of these results are doubtful; see the notes after them.", "structure": {"cell": {"a": 8.249, "b": 4.288, "c": 8.563, "beta": 111.49}, "sites": [["Ce", "1a", 0, 0, 0], ["Ce", "1b", 0.3988, 0.5, 0.7233], ["At", "1a", 0.4298, 0, 0.4415], ["Br", "1a", 0.1204, 0, 0.6718], ["Br", "1a", 0.5991, 0, 0.9664], ["Br", "1b", 0.2754, 0.5, 0.0321], ["Br", "1b", 0.8008, 0.5, 0.7523], ["Br", "1b", 0.9634, 0.5, 0.2275]], "relaxed_in": "r²SCAN+U (U = 1 eV on Ce)", "starting_structure": "a guess, made by putting other elements into another crystal's structure, with its cell estimated from like compounds, by learned potentials and a fit to DFT's volumes"}, "values": {"sites": {"Ce1": {"Vzz_1e21_V_per_m2": null}, "Ce2": {"Vzz_1e21_V_per_m2": null}, "At": {"Vzz_1e21_V_per_m2": -37.8, "asymmetry": 0.55}, "Br1": {"Vzz_1e21_V_per_m2": -7.59, "asymmetry": 0.44, "Vzz_axis": "at 76° to its shortest bond (to Ce)", "isotope": "79Br", "quadrupole_coupling_size_MHz": 56.7, "highest_NQR_line_MHz": 29.2}, "Br2": {"Vzz_1e21_V_per_m2": -8.56, "asymmetry": 0.64, "Vzz_axis": "at 73° to its shortest bond (to Ce)", "isotope": "79Br", "quadrupole_coupling_size_MHz": 63.9, "highest_NQR_line_MHz": 34.0}, "Br3": {"Vzz_1e21_V_per_m2": -8.58, "asymmetry": 0.44, "Vzz_axis": "at 73° to its shortest bond (to Ce)", "isotope": "79Br", "quadrupole_coupling_size_MHz": 64.0, "highest_NQR_line_MHz": 33.1}, "Br4": {"Vzz_1e21_V_per_m2": -9.46, "asymmetry": 0.48, "Vzz_axis": "at 71° to its shortest bond (to Ce)", "isotope": "79Br", "quadrupole_coupling_size_MHz": 70.6, "highest_NQR_line_MHz": 36.7}, "Br5": {"Vzz_1e21_V_per_m2": -12.7, "asymmetry": 0.2, "Vzz_axis": "at 86° to its shortest bond (to Ce)", "isotope": "79Br", "quadrupole_coupling_size_MHz": 94.6, "highest_NQR_line_MHz": 47.6}}}, "ground_state": {"method": "r²SCAN+U", "program": "dft", "energy_above_hull_meV_per_atom": 9, "magnetic_order": "ferromagnetic", "kind_of_order_is_decided_in_this_method": false}, "notes_on_the_results": {"notes": ["In 10²¹ V/m², Vzz comes out as −7.76 (asymmetry 0.66) at Ce1 and −5.06 (asymmetry 0.94) at Ce2. That isn't given as a value, since the f shell may be partly filled, and this calculation can't be relied on for which of its orbitals are filled.", "By Löwdin's projections, Br3's p orbital along the axis of Vzz holds 1.85 electrons, and the two across it 1.76 each on average; Br4's p orbital along the axis of Vzz holds 1.85 electrons, and the two across it 1.76 each on average; Br5's p orbital along the axis of Vzz holds 1.88 electrons, and the two across it 1.76 each on average. These counts move charge from anions to cations, so they compare only between sites with like neighbours, and to about 0.03 electron. In our tests an imbalance of under 0.2 electron followed the gradient poorly.", "Where the asymmetry is near 1, Vzz's sign and axis say little.", "The remaining notes are on the crystal's structure and ground state.", "The crystal's relaxation moved far from the starting structure.", "The magnetic order is undecided, since the lowest states are too close to rank with confidence.", "The gap depends on the order: in r²SCAN+U and on the same k-points, another state, with opposed spins and no net moment, has a gap that is 0.13 eV wider.", "The electrons with a U may settle in several states, and this is the lowest that a search found in this cell."]}, "run_times": {"this_property": ["r²SCAN+U single point with electric field gradients (8 atoms, 216 k-points, spin-polarised): 1.9 min on 16 vCPUs (AMD EPYC).", "r²SCAN+U single point (8 atoms, 216 k-points, spin-polarised): 4.5 min on 16 vCPUs (Intel Xeon).", "Together these used 1.7 vCPU-hours."]}}